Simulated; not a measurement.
{"formula": "Li2PuPN", "space_group": "I4/mcm", "property": "Bader charges", "method": {"name": "r²SCAN, with Bader's analysis of the density", "program": "our DFT code", "known_error": "In our tests on over 100 crystals, our DFT code's and VASP's mean charges of an element differed by 0.01 e in the median, and by about 0.3 e at most, in perchlorates, where our DFT code's match a calculation with all the electrons."}, "notes": ["A Bader charge is not an oxidation state: in a salt it's usually smaller, and in an alloy it also counts how the atoms share the space.", "Our own script averages the atoms' charges, and gives any maximum of the density on a bond between two like atoms of a non-metal or metalloid to those atoms.", "The values leave out spin–orbit coupling.", "The remaining notes are on the crystal's structure and ground state.", "A partly filled 5f shell has several states in r²SCAN, and a calculation can end in one that is up to 0.1 eV per atom above the lowest, with another gap and another ranking of the magnetic orders.", "r²SCAN puts the filled 5f levels of plutonium too high and the empty ones too low, so the real gap may be much wider than r²SCAN's.", "The ground state's two gaps alone don't show whether spin–orbit coupling has inverted the bands.", "With spin–orbit coupling a gap in r²SCAN is usually too narrow, unless the bands are inverted, so it needn't be nearer the real one than the gap without.", "r²SCAN can choose the wrong magnetic order, or give one to a crystal that really has none."], "caution": "The crystal's structure or ground state is in some doubt; see the notes after the results.", "structure": {"cell": {"a": 5.826, "c": 8.768}, "sites": [["Li", "8h", 0.167, 0.667, 0], ["Pu", "4a", 0, 0, 0.25], ["P", "4b", 0, 0.5, 0.25], ["N", "4c", 0, 0, 0]], "relaxed_in": "r²SCAN", "starting_structure": "a calculated one from the Alexandria database"}, "values": {"mean_charges_e": {"Li": 0.87, "Pu": 1.74, "P": -1.8, "N": -1.67}, "mean_basin_volumes_Å3": {"Li": 3.4, "Pu": 19.1, "P": 31.2, "N": 17.4}}, "ground_state": {"method": "r²SCAN", "program": "our DFT code", "energy_above_hull_meV_per_atom": 43, "magnetic_order": "antiferromagnetic"}, "notes_on_the_results": {"notes": ["The remaining notes are on the crystal's structure and ground state.", "The ground state's moments on plutonium are the spins alone, without the orbital moments that spin–orbit coupling brings. The real moments on plutonium, and their order, may be quite different, or they may vanish.", "In its magnetic order, a distortion strains the crystal by up to 0.7% and shifts atoms by up to 0.01 Å, which is averaged out in the structure that is given."]}, "run_times": {"this_property": ["Our DFT code, r²SCAN single point with Bader charges (20 atoms, 144 k-points, spin-polarised): 53 s on 16 vCPUs (Intel Xeon)."]}}